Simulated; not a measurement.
{"formula": "Rb2AcNpTe4", "space_group": "P2/m", "property": "effective masses", "method": {"name": "r²SCAN+rVV10 without spin–orbit coupling or phonons, as the bare bands' conductivity masses, averaged over each edge's carriers at 300 K", "program": "The DFT code and BoltzTraP2 26.3.1", "known_error": "We have no test on magnets or on f bands, whose masses depend strongly on the functional."}, "notes": ["A carrier's mass is the harmonic mean over directions.", "The distance to the next band is the least at one k-point, among the states within 0.1 eV of the edge.", "The moments are held in their order, which a real crystal may have lost at 300 K. Another order, even of nearly the same energy, can halve or double a heavy mass.", "In reality an actinide's 5f bands are much changed by spin–orbit coupling and by correlation, which are left out, so the figures for any edge that is made of them are only a rough guide.", "The remaining notes are on the crystal's structure and ground state.", "A partly filled 5f shell has several states in r²SCAN, and a calculation can end in one that is up to 0.1 eV per atom above the lowest, with another gap and another ranking of the magnetic orders.", "The ground state's moments on neptunium are the spins alone, without the orbital moments that spin–orbit coupling brings. The real moments on neptunium, and their order, may be quite different, or they may vanish.", "With moments on an open 5f shell, the gap in r²SCAN+rVV10 was typically one to two thirds of HSE06's in our tests, both without spin–orbit coupling, which may narrow them.", "With spin–orbit coupling a gap in r²SCAN+rVV10 is usually too narrow, so it needn't be nearer the real one than the gap without.", "r²SCAN+rVV10 can choose the wrong magnetic order, or give one to a crystal that really has none."], "caution": "Some of these results are doubtful; see the notes after them.", "values": {"electron_mass_mₑ": 0.8, "electron_masses_by_direction_mₑ": {"along b": 0.6, "at 5° from [101]": 0.63, "along [10−1]": 1.9}, "electron_density_of_states_mass_mₑ": 1.2, "effective_density_of_conduction_states_at_300_K_per_cm3": 3.3e+19, "distance_to_the_next_conduction_band_of_its_spin_eV": 0.04, "hole_mass_mₑ": 2.0, "hole_masses_by_direction_mₑ": {"at 3° from [101]": 1.3, "along b": 1.5, "along [10−1]": 20}, "hole_density_of_states_mass_mₑ": 1.9, "effective_density_of_valence_states_at_300_K_per_cm3": 6.4e+19, "distance_to_the_next_valence_band_of_its_spin_eV": 0.21}, "structure": {"cell": {"a": 8.211, "b": 4.723, "c": 8.867, "beta": 107.81}, "sites": [["Rb", "1a", 0, 0, 0], ["Rb", "1e", 0.5, 0.5, 0], ["Ac", "1f", 0, 0.5, 0.5], ["Np", "1g", 0.5, 0, 0.5], ["Te", "2m", 0.2492, 0, 0.7143], ["Te", "2n", 0.2739, 0.5, 0.2913]], "relaxed_in": "r²SCAN+rVV10", "starting_structure": "a calculated one from the Alexandria database"}, "ground_state": {"method": "r²SCAN+rVV10", "program": "dft", "energy_above_hull_meV_per_atom": 8, "magnetic_order": "antiferromagnetic"}, "notes_on_the_results": {"notes": ["Spin–orbit coupling, which is left out, takes much of r²SCAN+rVV10's gap, so the real masses may be far from these, and even several times lighter.", "The magnetic cell is twice as large as the crystal's primitive cell. That folds the bands, so the next band can be the same one, brought from another wavevector."]}, "run_times": {"this_property": ["r²SCAN+rVV10 single point with band energies, 6 runs (16 atoms, 60 k-points, spin-polarised): from 7.2 min (bands at 28 k-points) to 13 min (bands at 320 k-points) on 16 vCPUs (Intel Xeon), summing to 56 min.", "BoltzTraP2, band interpolation and Boltzmann transport (16 atoms, 18 bands, 528 irreducible k-points): 14 s on 4 vCPUs (Intel Xeon).", "Together these used 15 vCPU-hours."]}}